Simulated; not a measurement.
{"formula": "YAgSn", "space_group": "P6_3mc", "property": "Mössbauer parameters", "of": {"nucleus": "119Sn"}, "method": {"name": "r²SCAN", "program": "dft", "known_error": "In our tests its isomer shifts missed 27 measured ones by 0.12 mm/s on average, and its splittings were typically a quarter off, and too large for tin(II)."}, "notes": ["The parameters are for atoms at rest. The splitting has the sign of eQVzz, for the excited nucleus's tabulated quadrupole moment Q of −132 mb (Stone, IAEA, INDC(NDS)-0833, 2021).", "The isomer shift is against CaSnO₃ or SnO₂, from the density at the nucleus by a straight line that is fitted to measured shifts. How well it ranks similar crystals hasn't been tested.", "Spin–orbit coupling is left out, which can move the gradients at and beside Sn. In our tests it moved some heavy elements' by next to nothing, and Bi's in Bi₂Se₃ by over half."], "caution": "The crystal's structure or ground state is in some doubt; see the notes after the results.", "structure": {"cell": {"a": 4.705, "c": 7.446}, "sites": [["Y", "2a", 0, 0, 0], ["Ag", "2b", "1/3", "2/3", 0.186], ["Sn", "2b", "1/3", "2/3", 0.7809]], "relaxed_in": "r²SCAN", "starting_structure": "a calculated one from the Materials Project"}, "values": {"sites": {"Sn": {"isomer_shift_mm_per_s": 1.69, "quadrupole_splitting_mm_per_s": -0.5, "Vzz_1e21_V_per_m2": 6.01, "asymmetry": 0, "Vzz_axis": "along c (towards a neighbouring Ag)"}}}, "ground_state": {"method": "r²SCAN", "program": "dft", "energy_above_hull_meV_per_atom": 0, "magnetic_order": "none"}, "notes_on_the_results": {"notes": ["By Löwdin's projections, Sn's valence shell holds 1.41 s and 3.44 p electrons, of which the p orbital along the axis of Vzz holds 1.10 electrons, and the two across it 1.17 each on average. These counts move charge from anions to cations, so they compare only between sites with like neighbours, and to about 0.03 electron. So small an imbalance says little about the gradient. In a few test crystals an s electron was worth about +3.6 mm/s of shift, and a p electron −0.4.", "The remaining notes are on the crystal's structure and ground state.", "Learned potentials relaxed some other structures of this formula and put them higher, and DFT didn't calculate them, so one may still be lower."]}, "run_times": {"this_property": ["r²SCAN single point with electric field gradients, 2 runs (6 atoms): 37 s (1,764 k-points) and 58 s (3,300 k-points) on 4 vCPUs (AMD EPYC).", "r²SCAN single point (6 atoms, 847 k-points): 18 s on 4 vCPUs (Intel Xeon).", "Together these used 7.5 vCPU-minutes."]}}